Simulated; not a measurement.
{"formula": "Tl2SrCr2O8", "space_group": "R-3m", "property": "band gap under pressure", "method": {"name": "r²SCAN, from cells of slightly less and more volume with the shape and atoms relaxed, at 0 K", "program": "dft", "known_error": "In our tests of r²SCAN on nine mostly stiff crystals without moments, the gap's dE/d ln V was on average 1.0 eV from the measured one and its dE/dP 7 meV per GPa, though a soft crystal's error per GPa can be many times that."}, "notes": ["The slopes leave out spin–orbit coupling, which can change them.", "The remaining notes are on the crystal's structure and ground state.", "In a chromate or an alkali metal's vanadate, the gap in r²SCAN can be too wide, as four were by 15 to 23% in our tests."], "values": {"gap_slope_with_pressure_meV_per_GPa": -153, "gap_slope_with_log_volume_eV": 6.15, "least_direct_gap_slope_with_log_volume_eV": 5.97, "hydrostatic_bulk_modulus_GPa": 40.1}, "structure": {"cell": {"a": 5.695, "c": 21.913}, "sites": [["Tl", "6c", 0, 0, 0.2009], ["Sr", "3a", 0, 0, 0], ["Cr", "6c", 0, 0, 0.3966], ["O", "6c", 0, 0, 0.3222], ["O", "18h", 0.1576, 0.8424, 0.5787]], "relaxed_in": "r²SCAN", "starting_structure": "a calculated one from the Materials Cloud three-dimensional crystals database, as copied in the data set Massive Atomic Diversity"}, "ground_state": {"method": "r²SCAN", "program": "dft", "energy_above_hull_meV_per_atom": 2, "band_gap_eV": 2.72, "band_gap_with_spin_orbit_eV": 2.69, "magnetic_order": "none"}, "notes_on_the_results": {"notes": ["With 2% less and more volume (steps of 0.02 in ln V), and the shape and atoms relaxed, the pressure changes by +0.88 and −0.73 GPa, which is a bulk modulus of 40.1 GPa. Each 1% of volume changes a by 0.31% and c by 0.37%.", "The r²SCAN gap changes by −127 meV when squeezed and by +119 meV when stretched, so dE/d ln V is 6.15 eV and dE/dP is −153.4 meV per GPa.", "The least direct gap changes by −123 meV when squeezed and by +116 meV when stretched, so its dE/d ln V is 5.97 eV and its dE/dP is −148.9 meV per GPa."]}, "run_times": {"this_property": ["r²SCAN relaxation in a fixed cell, 7 runs (13 atoms, 196 k-points): from 6 s (1 step) to 17 s (4 steps) on 16 vCPUs, summing to 73 s.", "r²SCAN single point with band energies, 3 runs (13 atoms, bands at 29 k-points): from 7 s (4×4×4 k-mesh) to 8 s (49 k-points) on 4 vCPUs (AMD EPYC), summing to 23 s.", "Together these used 21 vCPU-minutes."]}}